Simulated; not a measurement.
{"film": "hydrogenated amorphous carbon (a-C:H) with 36% H", "guest": "Cr", "method": "Plane-wave PAW DFT in our DFT code, at Γ, in fixed periodic cells with one added atom of the guest. Many starts were proposed by a learned potential, and r²SCAN found every structure here, with a cutoff of 330 eV, coarse grids and a held total spin. Energies are single points at those structures, with a free spin and the program's search for lower electronic states, in r²SCAN, r²SCAN+rVV10 and PBEsol at 570 eV, and in HSE06 and DD-PBE0 at 510 eV. (The cutoffs are smooth, and the program's warnings quote their upper ends, 10% higher.) Another method may prefer another site, spin or path than r²SCAN's. DD-PBE0 is PBE0 with 1/ε∞ of exact exchange, here 0.27. A full shell with a wide gap was tested for a magnetic state only in r²SCAN. There is no spin–orbit coupling, and no thermal or zero-point term. A cell's highest filled and lowest empty Kohn–Sham levels are given where they lie at the guest, shifted for its images, which can put them outside the gap.", "cells": "The film is modelled by 5 periodic cells, with no surface, which were chosen from 12 for a low energy and a wide gap. Each was built from chosen groups, with no dangling bond, by Wooten, Winer and Weaire's bond switching on our own rough springs, at a chosen 1.75 g/cm³, so its chemistry is assumed, and a deposited film has more defects. The learned potential PET-MAD-S 1.6 then relaxed each, with or without a brief anneal, and kept whichever of 20 or more local disturbances lowered it, and r²SCAN+rVV10 relaxed it to zero stress. This record uses 2 of them.", "check_against_measurements": "We found no measured energy of solution or charge level to check these against. Ten ions' bonds in silica, two silicate glasses and As₂Se₃ were a mean of 3.7% from those in X-ray absorption, and mostly too long, which missed our mark of 3%. The measured ions have compensating charges nearby, which these lack, and six are in a glass of another composition.", "known_errors": "Cells scatter by a median 0.14 eV, and in 10 trials another seed's first search moved the stablest energy by a mean of 0.15 eV (each about 6% of a typical one), and at worst by 0.65 eV. In cells four times as large, 9 energies at charge +1 moved by a mean of 0.02 eV (about 1%), 16 at +2 by 0.10 eV (2%), and 10 at higher charges by 0.25 eV (5%), and at worst by 0.53 eV. About a tenth of charged sites have a potential that is centred away from the guest, and can be further off. VASP's r²SCAN, at the same structures, differed from 21 energies of solution by a mean of 0.04 eV (1.5%). A search twice as hard found a site over 0.1 eV lower for 16 of 81 charges, and ended that much higher for 3. Real films have rarer and deeper sites, and other defects, than a few small cells do, and their density may differ.", "film_alone": {"atoms_in_a_cell": {"C": 96, "H": 54}, "density_g_per_cm3": 1.75, "r²SCAN_permittivity_at_Γ_as_a_median_of_three_cells": {"static": 3.82, "optical": 3.73}, "gap_at_Γ_eV": {"r²SCAN": 2.42, "r²SCAN+rVV10": 2.41, "PBEsol": 2.22, "HSE06": 3.15, "DD-PBE0": 4.03}}, "definitions": "An energy of solution is that of moving one atom from its own crystal (antiferromagnetic bcc Cr, relaxed in each semilocal method on a dense mesh), or from the vacuum, to the lowest site found in a cell. Any electrons go to or from the middle of that method's gap. A real contact sets another Fermi level, and each eV higher adds the charge × 1 eV, so a negative energy needn't mean that the metal dissolves. A charge is the whole cell's, and needn't be the guest's oxidation state. Its images are corrected by Kumagai and Oba's scheme. Charges from 0 to +2 were tried. A learned potential relaxed over 100 starts in a cell, in its voids and its bonds, and at each charge r²SCAN relaxed the lowest few and some others. In cell 2 r²SCAN also started from low sites found there for La. The guest replaces no atom, so a slow reaction with the film could end lower. A charge has values only if r²SCAN leaves no loose electron, hole or spin in the film in at least half of the cells, though the film's own bonds may take up or give a pair of electrons. A level under 0 or over the gap lies in a band. Two of the film's atoms count as bonded up to 0.33 Å over their covalent radii's sum, unless both are Si, Ge, B or P and they share two or more N, O or C neighbours. A bond is listed as broken or made only if their distance also changes by over 0.5 Å, and a metal's contacts with metals, Si or Ge aren't listed.", "stablest_charge_at_mid-gap": {"r²SCAN": "0", "r²SCAN+rVV10": "0", "PBEsol": "0", "HSE06": "0", "DD-PBE0": "0"}, "its_mean_energy_of_solution_eV": {"from_its_crystal": {"r²SCAN": 1.29, "r²SCAN+rVV10": 1.23, "PBEsol": 1.67}, "from_the_free_atom": {"r²SCAN": -2.2, "r²SCAN+rVV10": -2.52, "PBEsol": -3.07, "HSE06": -1.6, "DD-PBE0": -1.56}}, "references'_moments_μB": {"the_free_atom": 6.0, "an_atom_of_its_crystal": {"r²SCAN": 2.4, "r²SCAN+rVV10": 2.4, "PBEsol": 0.0}}, "mean_charge_levels_over_the_valence_edge_eV": {"r²SCAN": {"+2/+1": -1.13, "+1/0": 0.37}, "r²SCAN+rVV10": {"+2/+1": -1.12, "+1/0": 0.38}, "PBEsol": {"+2/+1": -1.09, "+1/0": 0.23}, "HSE06": {"+2/+1": -1.08, "+1/0": 0.89}, "DD-PBE0": {"+2/+1": -0.7, "+1/0": 1.35}}, "methods_agree_on": {"the_stablest_charge": true, "the_sign_from_its_crystal": true, "the_sign_from_the_free_atom": true}, "by_charge": {"0": {"mean_from_its_crystal_eV": {"r²SCAN": 1.29, "r²SCAN+rVV10": 1.23, "PBEsol": 1.67}, "mean_from_the_free_atom_eV": {"r²SCAN": -2.2, "r²SCAN+rVV10": -2.52, "PBEsol": -3.07, "HSE06": -1.6, "DD-PBE0": -1.56}, "r²SCAN_lowest_sites": {"cell 1": {"from_its_crystal_eV": 1.47, "film's_bonds_changed": {"broken": {"C–C": 1}}, "neighbours_Å": "C 2.11, C 2.13, C 2.23, C 2.24, C 2.49", "guest's_Bader_charge_e": 1.09, "cell's_moment_μB": 4.0, "guest's_Hirshfeld_moment_μB": 3.67, "highest_filled_level": {"over_the_film's_valence_edge_eV": 0.55, "share_on_the_guest": 0.67}, "lowest_empty_level": {"over_the_film's_valence_edge_eV": 2.36, "share_on_the_guest": 0.2}, "atoms_within_3.6_Å_of_the_guest_xyz": "C -0.90 0.92 -1.67; C 1.74 1.14 0.47; C 0.49 0.00 2.18; C 1.69 0.13 1.47; H 1.01 1.92 0.69; H 1.91 -1.27 -0.55; C -0.74 -1.88 1.45; H -2.37 0.48 0.73; H -1.97 0.69 -1.56; H -0.11 0.84 2.50; C -0.11 -2.64 0.53; H -0.58 0.53 -2.63; C -0.64 2.37 -1.54; C 0.21 -1.42 2.59; C -2.10 -1.47 1.61; C 2.34 -1.94 0.21; C -2.72 -0.31 1.39; H -0.60 -3.01 -0.36; C 2.51 -1.16 1.59; H 2.58 1.26 -1.51; C 2.79 1.63 -0.50; C 1.32 -2.91 0.87; C 1.51 -2.19 2.24; H -2.19 2.79 -0.19; C -1.36 3.20 -0.77; H 1.26 2.24 -2.47"}, "cell 2": {"from_its_crystal_eV": 1.12, "film's_bonds_changed": {"broken": {"C–C": 2, "C–H": 1}, "made": {"C–C": 3, "C–H": 1}}, "neighbours_Å": "C 2.01, C 2.06, C 2.07, C 2.08, H 2.15, C 2.20, C 2.66, C 2.74", "guest's_Bader_charge_e": 1.18, "cell's_moment_μB": 2.0, "guest's_Hirshfeld_moment_μB": 2.34, "highest_filled_level": {"over_the_film's_valence_edge_eV": 0.72, "share_on_the_guest": 0.22}, "lowest_empty_level": {"over_the_film's_valence_edge_eV": 1.83, "share_on_the_guest": 0.26}, "atoms_within_3.6_Å_of_the_guest_xyz": "C -1.56 -0.65 -1.09; C -0.69 1.68 -0.98; C -0.96 1.78 0.42; C 0.76 1.60 -1.09; H 0.62 -1.64 1.24; C -0.74 -1.83 -0.97; H 2.31 -0.24 -0.45; C 0.26 2.15 1.04; H 0.56 -0.34 -2.52; C 0.79 0.54 2.48; C -0.08 -1.75 2.09; C -0.19 -0.34 2.72; H -1.75 -0.30 -2.10; C 1.35 2.47 0.01; H 1.21 1.50 -2.06; H -1.40 1.71 -1.78; C -2.77 -0.63 -0.20; C -2.49 -1.01 1.27; C -1.43 -2.18 1.44; C -2.24 1.62 1.20; C -1.32 -2.90 0.03; C 3.22 -0.17 0.16; C -0.24 -2.26 -2.30; C 0.44 2.00 2.53; C -2.50 0.29 2.17; C 0.76 -1.32 -2.96; C 2.23 0.34 2.47; C 3.08 0.79 1.29; C -1.39 0.43 3.21; C 2.70 2.23 0.76"}}}, "+1": {"mean_from_its_crystal_eV": {"r²SCAN": 2.13, "r²SCAN+rVV10": 2.04, "PBEsol": 2.55}, "mean_from_the_free_atom_eV": {"r²SCAN": -1.36, "r²SCAN+rVV10": -1.7, "PBEsol": -2.2, "HSE06": -0.91, "DD-PBE0": -0.89}, "r²SCAN_lowest_sites": {"cell 1": {"from_its_crystal_eV": 2.58, "charge_correction_in_that_eV": 0.47, "film's_bonds_changed": "none", "neighbours_Å": "C 2.31, C 2.35, C 2.36, C 2.41", "guest's_Bader_charge_e": 0.96, "cell's_moment_μB": 5.0, "guest's_Hirshfeld_moment_μB": 4.28, "highest_filled_level": {"over_the_film's_valence_edge_eV": -0.62, "share_on_the_guest": 0.54}, "lowest_empty_level": {"over_the_film's_valence_edge_eV": 0.82, "share_on_the_guest": 0.21}, "atoms_within_3.6_Å_of_the_guest_xyz": "C 1.06 -1.88 0.83; C 1.39 0.21 -1.88; C 0.24 -1.46 1.84; C -1.80 -0.41 -1.55; H -0.75 2.29 0.39; H -0.81 -1.74 1.82; C -1.12 0.58 -2.36; C 2.01 -0.95 -1.54; C -1.29 -1.65 -1.83; C 0.20 0.00 -2.81; H -1.36 0.25 2.50; H 1.90 1.16 -1.83; H 2.12 -1.70 0.98; C -2.83 0.08 -0.67; C 0.74 -2.83 -0.34; H 1.81 2.30 0.56; C 1.14 -2.17 -1.77; C -0.03 -1.57 -2.68; H -2.39 1.39 1.50; H -3.22 -0.57 0.12; C 0.83 -0.94 3.13; C -0.68 -3.33 -0.31; C -0.78 3.40 0.32; C -1.62 -2.90 -1.15; H 1.89 -0.71 2.91; H 0.21 2.75 -2.26"}, "cell 2": {"from_its_crystal_eV": 1.67, "charge_correction_in_that_eV": 0.48, "film's_bonds_changed": {"broken": {"C–C": 2, "C–H": 1}, "made": {"C–C": 3, "C–H": 1}}, "neighbours_Å": "H 2.03, C 2.08, C 2.10, C 2.18, C 2.18, H 2.20, C 2.23, C 2.63", "guest's_Bader_charge_e": 1.2, "cell's_moment_μB": 3.0, "guest's_Hirshfeld_moment_μB": 2.79, "atoms_within_3.6_Å_of_the_guest_xyz": "H 0.48 -1.55 1.21; C 0.59 1.66 -1.11; C -0.84 1.66 -0.98; C -1.12 1.82 0.42; C -1.78 -0.58 -1.12; H 2.14 -0.16 -0.48; C -0.97 -1.74 -1.02; C 0.06 2.24 1.03; H 0.39 -0.24 -2.57; C 0.62 0.63 2.48; C -0.25 -1.66 2.07; C -0.36 -0.25 2.69; C 1.16 2.53 0.00; H 1.05 1.58 -2.08; H -1.93 -0.19 -2.12; H -1.56 1.73 -1.78; C -1.60 -2.09 1.41; C -2.96 -0.54 -0.21; C 3.04 -0.10 0.15; C -2.67 -0.93 1.25; C -2.42 1.68 1.19; C -1.49 -2.81 0.01; C -0.42 -2.16 -2.34; C 2.06 0.42 2.46; C 0.26 2.09 2.52; C 0.58 -1.23 -3.00; C 2.91 0.87 1.28; C -2.68 0.36 2.16; H 3.24 -1.11 0.53; C 2.52 2.30 0.75; C -1.57 0.51 3.19"}}}, "+2": {"mean_from_its_crystal_eV": {"r²SCAN": 4.46, "r²SCAN+rVV10": 4.37, "PBEsol": 4.75}, "mean_from_the_free_atom_eV": {"r²SCAN": 0.97, "r²SCAN+rVV10": 0.62, "PBEsol": 0.0, "HSE06": 1.75, "DD-PBE0": 1.83}, "r²SCAN_lowest_sites": {"cell 1": {"from_its_crystal_eV": 4.99, "charge_correction_in_that_eV": 1.73, "film's_bonds_changed": "none", "neighbours_Å": "C 2.26, C 2.40, C 2.42, C 2.44", "guest's_Bader_charge_e": 1.11, "cell's_moment_μB": 4.0, "guest's_Hirshfeld_moment_μB": 4.03, "atoms_within_3.6_Å_of_the_guest_xyz": "C -1.64 -0.41 -1.50; H -0.56 2.27 0.46; C 1.58 0.19 -1.79; C 1.22 -1.89 0.89; C 0.41 -1.47 1.91; C -0.92 0.57 -2.26; C -1.09 -1.67 -1.75; H -0.64 -1.77 1.90; C -2.69 0.05 -0.63; C 0.39 -0.01 -2.73; C 2.20 -0.98 -1.47; H -1.18 0.24 2.58; H 2.09 1.14 -1.73; C 0.92 -2.84 -0.26; H 2.28 -1.66 1.03; H -2.21 1.36 1.56; C 0.15 -1.58 -2.60; C 1.33 -2.19 -1.69; H 2.00 2.29 0.61; H -3.11 -0.63 0.11; C -0.49 -3.34 -0.24; C -1.43 -2.92 -1.09; C -3.08 1.35 -0.70; C -0.59 3.39 0.40; C 1.01 -0.95 3.20; H 0.39 2.73 -2.18; C -1.60 1.65 -2.72"}, "cell 2": {"from_its_crystal_eV": 3.93, "charge_correction_in_that_eV": 1.8, "film's_bonds_changed": {"broken": {"C–H": 1}, "made": {"C–H": 1}}, "neighbours_Å": "H 1.89, C 2.04, C 2.09, C 2.17, C 2.17, C 2.19, H 2.20, C 2.31, C 2.33", "guest's_Bader_charge_e": 1.28, "cell's_moment_μB": 2.0, "guest's_Hirshfeld_moment_μB": 2.5, "lowest_empty_level": {"over_the_film's_valence_edge_eV": -1.7, "share_on_the_guest": 0.24}, "atoms_within_3.6_Å_of_the_guest_xyz": "H 0.08 -1.87 -0.29; C -1.69 -0.70 -0.91; C 0.58 1.61 -1.20; C -1.16 1.81 0.29; C -0.83 1.68 -1.09; C -0.68 -0.51 2.02; H 2.11 -0.38 -0.48; C 0.36 0.49 2.23; C 0.04 2.11 0.99; C -0.93 -2.00 -0.85; H 0.37 -0.46 -2.42; C 1.17 2.38 -0.01; C -2.18 -0.02 1.55; H -1.95 -0.43 -1.92; C -2.75 -0.56 0.13; H 1.07 1.52 -2.15; H -1.54 1.62 -1.90; C -0.51 -1.93 2.15; C 2.97 -0.35 0.23; C -2.35 1.51 1.17; C 1.81 0.24 2.47; C 2.78 0.65 1.32; C 0.13 1.99 2.48; C 0.55 -1.44 -2.88; C -0.48 -2.38 -2.26; C 2.48 2.10 0.77; H 3.07 -1.36 0.64; H 2.00 -0.81 2.73; H -3.10 -1.56 0.29; C -1.64 -3.09 0.09"}}}}, "doubts": ["Some of these results are doubtful; see the notes after them."], "notes_on_the_results": {"doubts": ["No lower charge than the stablest was tried.", "At charge 0 in cell 2, the film ends 0.10 eV lower in r²SCAN once the guest is taken out again, and that gain isn't counted.", "At charge 0, the cells' sites rank quite differently in PBEsol than in r²SCAN, so the mean there is probably too high, and its levels unsure.", "At charge +1 in cell 2, the film ends 0.10 eV lower in r²SCAN once the guest is taken out again, and that gain isn't counted.", "At charge +1, the cells' sites rank quite differently in PBEsol than in r²SCAN, so the mean there is probably too high, and its levels unsure.", "At charge +2, the cells' sites rank quite differently in PBEsol than in r²SCAN, so the mean there is probably too high, and its levels unsure."]}, "run_times": ["the guest's starting places, by geometry alone, 2 runs: 17 to 41 s each on 4 vCPUs (AMD EPYC 9755).", "relaxations with a learned potential, and not DFT, 12 runs (151 atoms): 5 to 22 s each on one shared H100.", "relaxations at each charge, in r²SCAN at the searches' cutoff, in our DFT code, 2 runs (151 atoms): 211 to 234 s each on one H100.", "single points in r²SCAN, then r²SCAN+rVV10, then PBEsol, with the search for lower states, in our DFT code, 8 runs (150 to 151 atoms): 64 to 227 s each on 8 vCPUs (AMD EPYC, AMD EPYC 9755).", "single points in HSE06, then DD-PBE0, with the search for lower states, in our DFT code, 2 runs (150 atoms): 14 s each on one H200.", "relaxations of the film with the guest taken out, in r²SCAN at the searches' cutoff, in our DFT code, 2 runs (150 atoms): 302 to 341 s each on 4 vCPUs (AMD EPYC 9755).", "single points in HSE06, then DD-PBE0, with the search for lower states, in our DFT code, 6 runs (151 atoms): 26 to 34 s each on one H100.", "relaxations at each charge, in r²SCAN at the searches' cutoff, in our DFT code, 4 runs (151 atoms): 256 to 1,327 s each on 4 vCPUs (AMD EPYC 9755).", "single points in r²SCAN, with the search for lower states, in our DFT code (150 atoms): 366 s on 8 vCPUs (AMD EPYC 9755).", "the free atom in r²SCAN, in our DFT code (1 atoms): 26 s on 8 vCPUs (AMD EPYC).", "the free atom in r²SCAN+rVV10, in our DFT code (1 atoms): 35 s on 8 vCPUs (AMD EPYC).", "the free atom in PBEsol, in our DFT code (1 atoms): 19 s on 8 vCPUs (AMD EPYC).", "the free atom in HSE06, in our DFT code (1 atoms): 29 s on 8 vCPUs (AMD EPYC).", "the free atom in DD-PBE0, in our DFT code (1 atoms): 42 s on 8 vCPUs (AMD EPYC 9755).", "the guest's own crystal, relaxed in r²SCAN, in our DFT code (2 atoms): 11 s on 8 vCPUs (AMD EPYC).", "the guest's own crystal, relaxed in r²SCAN+rVV10, in our DFT code (2 atoms): 11 s on 8 vCPUs (AMD EPYC).", "the guest's own crystal, relaxed in PBEsol, in our DFT code (2 atoms): 16 s on 8 vCPUs (AMD EPYC)."]}